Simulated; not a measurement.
{"formula": "Yb2PdGe6", "space_group": "Cmce", "property": "Bader charges", "method": {"name": "r²SCAN, with Bader's analysis of the density", "program": "our DFT code", "known_error": "In our tests on over 100 crystals, our DFT code's and VASP's mean charges of an element differed by 0.01 e in the median, and by about 0.3 e at most, in perchlorates, where our DFT code's match a calculation with all the electrons."}, "notes": ["Sites are numbered by element in the order of the structure's list, and are given only where an element's atoms differ by 0.05 e or more.", "A Bader charge is not an oxidation state: in a salt it's usually smaller, and in an alloy it also counts how the atoms share the space.", "Our own script averages the atoms' charges, and gives any maximum of the density on a bond between two like atoms of a non-metal or metalloid to those atoms.", "Electrons between the atoms, as in an electride, count as an atom's unless the density has a maximum there.", "The values leave out spin–orbit coupling.", "The remaining notes are on the crystal's structure and ground state.", "r²SCAN binds trivalent Yb too weakly, by about 0.6 eV for each Yb atom beyond its usual error, and divalent YbCl₂ by 0.4, in our tests against measurement. It also puts Yb's filled 4f levels too high, which narrows the gap of a compound of divalent Yb or closes it."], "caution": "The crystal's structure or ground state is in some doubt; see the notes after the results.", "structure": {"cell": {"a": 8.193, "b": 7.999, "c": 21.957}, "sites": [["Yb", "16g", 0.249, 0.1249, 0.0829], ["Pd", "8f", 0, 0.125, 0.6422], ["Ge", "8f", 0, 0.0955, 0.1942], ["Ge", "8f", 0, 0.1211, 0.9625], ["Ge", "8f", 0, 0.1293, 0.53], ["Ge", "8f", 0, 0.1545, 0.3064], ["Ge", "16g", 0.2233, 0.1249, 0.8059]], "relaxed_in": "r²SCAN", "starting_structure": "a measured one from the Crystallography Open Database"}, "values": {"mean_charges_e": {"Yb": 1.45, "Pd": -0.81, "Ge": -0.35}, "charges_of_unlike_sites_e": {"Ge1": -0.11, "Ge2": -0.91, "Ge3": -0.68, "Ge4": -0.12, "Ge5": -0.13}, "mean_basin_volumes_Å3": {"Yb": 16.3, "Pd": 20.0, "Ge": 21.2}}, "ground_state": {"method": "r²SCAN", "program": "our DFT code", "energy_above_hull_meV_per_atom": 3, "magnetic_order": "none", "kind_of_order_is_decided_in_this_method": false}, "notes_on_the_results": {"notes": ["The remaining notes are on the crystal's structure and ground state.", "The magnetic order is undecided, since the lowest states are too close to rank with confidence.", "Spin–orbit coupling takes the ground state's density of states at the Fermi level from 0.61 to 1.80 per eV per atom. So large a change may come from a sharp peak, and is then unreliable."]}, "run_times": {"this_property": ["Our DFT code, r²SCAN single point with Bader charges (36 atoms, 144 k-points): 2.9 min on 16 vCPUs (Intel Xeon)."]}}